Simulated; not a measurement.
{"formula": "Mg2In8Sn", "space_group": "P4/mmm", "property": "electric field gradients and quadrupole couplings", "method": {"name": "r²SCAN", "program": "dft", "known_error": "In our tests on 74 crystals, 83 quadrupole couplings of various elements lay typically 10% from the measured ones, and within 25% four times in five, though small ones can be far off."}, "notes": ["The gradients are for atoms at rest. Vzz is the tensor's principal value of largest size. A coupling is the size of eQVzz/h, for the isotope's tabulated quadrupole moment Q (Stone, IAEA, INDC(NDS)-0833, 2021). A site's number counts its element's sites in the structure's order.", "Spin–orbit coupling is left out, which can move the gradients at and beside In and Sn. In our tests it moved some heavy elements' by next to nothing, and Bi's in Bi₂Se₃ by over half."], "caution": "Some of these results are doubtful; see the notes after them.", "values": {"sites": {"Mg": {"Vzz_1e21_V_per_m2": 0.01}, "In1": {"Vzz_1e21_V_per_m2": 3.42, "asymmetry": 0.56, "Vzz_axis": "at right angles to c", "isotope": "115In", "quadrupole_coupling_size_MHz": 63.9, "highest_NQR_line_MHz": 10.4}, "In2": {"Vzz_1e21_V_per_m2": 3.43, "asymmetry": 0.0, "Vzz_axis": "along c", "isotope": "115In", "quadrupole_coupling_size_MHz": 64.1, "highest_NQR_line_MHz": 10.7}, "In3": {"Vzz_1e21_V_per_m2": 3.83, "asymmetry": 0.79, "Vzz_axis": "at right angles to c", "isotope": "115In", "quadrupole_coupling_size_MHz": 71.5, "highest_NQR_line_MHz": 11.3}, "Sn": {"Vzz_1e21_V_per_m2": 3.5, "asymmetry": 0.0}}}, "structure": {"cell": {"a": 4.577, "c": 13.537}, "sites": [["Mg", "2g", 0, 0, 0.3323], ["In", "2e", 0, 0.5, 0.5], ["In", "2h", 0.5, 0.5, 0.3271], ["In", "4i", 0, 0.5, 0.1591], ["Sn", "1a", 0, 0, 0]], "relaxed_in": "r²SCAN", "starting_structure": "a calculated one from the Alexandria database"}, "ground_state": {"method": "r²SCAN", "program": "dft", "energy_above_hull_meV_per_atom": 45, "magnetic_order": "none"}, "notes_on_the_results": {"notes": ["At In1, a coarser mesh of k-points changes the gradient by 9%.", "By Löwdin's projections, In1's p orbital along the axis of Vzz holds 0.61 electrons, and the two across it 0.77 each on average; In2's p orbital along the axis of Vzz holds 0.61 electrons, and the two across it 0.78 each on average; In3's p orbital along the axis of Vzz holds 0.57 electrons, and the two across it 0.68 each on average. These counts move charge from anions to cations, so they compare only between sites with like neighbours, and to about 0.03 electron. In our tests an imbalance of under 0.2 electron followed the gradient poorly.", "At Mg and Sn, a coarser mesh of k-points may change the gradient by up to a quarter, or by 0.04 × 10²¹ V/m² where it is small.", "At Mg the asymmetry comes out as 0.00, and 25Mg's coupling and highest NQR line as 0.029 and 0.009 MHz. Only Vzz is given as a value, and it shows only that the gradient is near zero, since in a metal so small a one may be mostly the k-mesh's noise."]}, "run_times": {"this_property": ["r²SCAN single point with electric field gradients (11 atoms, 726 k-points): 12 s on 16 vCPUs (AMD EPYC).", "r²SCAN single point with electric field gradients (11 atoms, 324 k-points): 18 s on 4 vCPUs (AMD EPYC).", "r²SCAN single point (11 atoms, 324 k-points): 25 s on 4 vCPUs (AMD EPYC).", "Together these used 6.1 vCPU-minutes."]}}